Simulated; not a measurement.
{"formula": "NiPd12Zn3", "space_group": "P4/mmm", "property": "magnetic ground state among collinear orders", "method": {"name": "r²SCAN", "program": "dft", "known_error": "On metals of V to Ni other than oxides and halides in our tests, it told rightly whether a magnet has a net moment or is an antiferromagnet in 82 of 96, made strong magnets' net moments 14% too large on average, and gave moments to 13 of 22 that have no magnetic order. Its competing phases and elements may have used any of our builds. Put on one zero, their energies agreed within 0.13 meV per atom in nine of ten, but about one magnetic run in fifty ended in another state."}, "notes": ["The moments are spins alone, and a site's is that within a sphere whose radius is about 0.4 of its atom's shortest bond.", "A label such as Pd1 counts that element's sites, in the structure's order.", "Moments that are too large can reverse the polarisation's sign, as they do in iron.", "In our tests r²SCAN made most magnetic metals' net moments too large, a few by over half. A weak moment can be several times too large, and even a large one may not be real."], "caution": "Some of these results are doubtful; see the notes after them.", "structure": {"cell": {"a": 3.85, "c": 15.527}, "sites": [["Ni", "1a", 0, 0, 0], ["Pd", "1c", 0.5, 0.5, 0], ["Pd", "1d", 0.5, 0.5, 0.5], ["Pd", "2h", 0.5, 0.5, 0.2473], ["Pd", "4i", 0, 0.5, 0.1217], ["Pd", "4i", 0, 0.5, 0.3738], ["Zn", "1b", 0, 0, 0.5], ["Zn", "2g", 0, 0, 0.2489]], "relaxed_in": "r²SCAN", "starting_structure": "a calculated one from the Alexandria database"}, "values": {"magnetic_order": "ferromagnetic", "kind_of_order_is_decided_in_this_method": true, "net_moment_μB_per_formula_unit": 2.29, "magnetisation_T": 0.12, "site_moments_μB": {"Ni": 1.01, "Pd1": 0.23, "Pd2": 0.05, "Pd3": 0.08, "Pd4": 0.2, "Pd5": 0.05}, "list_of_orders": [{"order": "spins opposed in none of the Ni–Ni pairs at 3.85 Å and all at 15.53 Å", "energy_meV_per_magnetic_atom": -0.7}, {"order": "parallel spins", "energy_meV_per_magnetic_atom": 0}, {"order": "spins opposed in 1/4 of the Ni–Ni pairs at 3.85 Å and none at 15.53 Å", "energy_meV_per_magnetic_atom": 23}, {"order": "spins opposed in half of the Ni–Ni pairs at 3.85 Å and none at 15.53 Å", "energy_meV_per_magnetic_atom": 25}, {"order": "spins opposed in all of the Ni–Ni pairs at 3.85 Å and all at 15.53 Å", "energy_meV_per_magnetic_atom": 49}]}, "ground_state": {"method": "r²SCAN", "program": "dft", "energy_above_hull_meV_per_atom": 45}, "notes_on_the_results": {"notes": ["By their coarse meshes of k-points, the list's energies can be several meV off.", "The polarisation is averaged over about 0.1 eV, and is negative since it favours the minority spin.", "This is the lowest state found from eight collinear starts. The list's distances and energies, per Ni, are from rougher runs with fewer k-points, on the structure relaxed from parallel spins. With the full k-points, and relaxed only where that promised a gain, the best other state lies 5.4 meV per Ni higher. The list leaves out further states, from +29 up."]}}